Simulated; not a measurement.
{"formula": "La2Pd4Ga3", "space_group": "Cmce", "property": "electric field gradients and quadrupole couplings", "method": {"name": "r²SCAN", "program": "our DFT code", "known_error": "In our tests on 74 crystals, 83 quadrupole couplings of various elements lay typically 10% from the measured ones, and within 25% four times in five, though small ones can be far off."}, "notes": ["The gradients are for atoms at rest. Vzz is the tensor's principal value of largest size. A coupling is the size of eQVzz/h, for the isotope's tabulated quadrupole moment Q (Stone, IAEA, INDC(NDS)-0833, 2021). A site's number counts its element's sites in the structure's order."], "caution": "Some of these results are doubtful; see the notes after them.", "structure": {"cell": {"a": 5.744, "b": 15.9, "c": 7.563}, "sites": [["La", "8f", 0, 0.1096, 0.4195], ["Pd", "8e", 0.25, 0.4336, 0.25], ["Pd", "8f", 0, 0.1824, 0.0169], ["Ga", "4a", 0, 0, 0], ["Ga", "8e", 0.25, 0.2691, 0.25]], "relaxed_in": "r²SCAN", "starting_structure": "a calculated one from the Alexandria database"}, "values": {"sites": {"La": {"Vzz_1e21_V_per_m2": 4.84, "asymmetry": 0.63, "isotope": "139La", "quadrupole_coupling_size_MHz": 24.1, "highest_NQR_line_MHz": 4.94}, "Pd1": {"Vzz_1e21_V_per_m2": 14.5, "asymmetry": 0.09, "isotope": "105Pd", "quadrupole_coupling_size_MHz": 231, "highest_NQR_line_MHz": 69.3}, "Pd2": {"Vzz_1e21_V_per_m2": 3.77, "asymmetry": 0.79, "isotope": "105Pd", "quadrupole_coupling_size_MHz": 60.1, "highest_NQR_line_MHz": 16.5}, "Ga1": {"Vzz_1e21_V_per_m2": 6.76, "asymmetry": 0.21, "Vzz_axis": "at 87° to its shortest bond (to Pd)", "isotope": "69Ga", "quadrupole_coupling_size_MHz": 27.9, "highest_NQR_line_MHz": 14.1}, "Ga2": {"Vzz_1e21_V_per_m2": 5.27, "asymmetry": 0.26, "Vzz_axis": "towards a neighbouring Ga", "isotope": "69Ga", "quadrupole_coupling_size_MHz": 21.8, "highest_NQR_line_MHz": 11.0}}}, "ground_state": {"method": "r²SCAN", "program": "our DFT code", "energy_above_hull_meV_per_atom": 38, "magnetic_order": "none"}, "notes_on_the_results": {"notes": ["By Löwdin's projections, Ga1's p orbital along the axis of Vzz holds 0.72 electrons, and the two across it 0.84 each on average; Ga2's p orbital along the axis of Vzz holds 0.66 electrons, and the two across it 0.78 each on average. These counts move charge from anions to cations, so they compare only between sites with like neighbours, and to about 0.03 electron. In our tests an imbalance of under 0.2 electron followed the gradient poorly.", "The gradient at Pd1 and Pd2 is what is left of large parts that cancel. In our repeats of gradients over 0.3 × 10²¹ V/m² that passed our other checks, our DFT code's and VASP's sizes differed by over a quarter at 3 of 36 sites of Pd and 12 of 55 of Pt.", "At La, Pd1 and Pd2, a coarser mesh of k-points may change the gradient by up to a quarter, or by 0.04 × 10²¹ V/m² where it is small."]}, "run_times": {"this_property": ["Our DFT code, r²SCAN single point with electric field gradients, 2 runs (18 atoms): 27 s (320 k-points) and 37 s (576 k-points) on 16 vCPUs (AMD EPYC).", "Our DFT code, r²SCAN single point (18 atoms, 320 k-points): 35 s on 16 vCPUs (AMD EPYC).", "Together these used 26 vCPU-minutes."]}}